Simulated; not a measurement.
{"formula": "C10H12N2O4S", "space_group": "P-1", "property": "band gap under pressure", "method": {"name": "r²SCAN+rVV10, from cells of slightly less and more volume with the shape and atoms relaxed, at 0 K", "program": "dft", "known_error": "In our tests of r²SCAN on nine mostly stiff crystals without moments, the gap's dE/d ln V was on average 1.0 eV from the measured one and its dE/dP 7 meV per GPa, though a soft crystal's error per GPa can be many times that."}, "notes": ["Its molecules, chains or layers are only weakly bound to one another, so the modulus, and any slope per GPa, is rough.", "The remaining notes are on the crystal's structure and ground state.", "In a crystal of molecules, the gap in r²SCAN+rVV10 was typically 35 to 45% narrower than by G₀W₀ in our tests."], "values": {"gap_slope_with_pressure_meV_per_GPa": -125, "gap_slope_with_log_volume_eV": 1.59, "least_direct_gap_slope_with_log_volume_eV": 1.18, "hydrostatic_bulk_modulus_GPa": 12.7}, "structure": {"cell": {"a": 7.758, "b": 8.437, "c": 8.907, "alpha": 94.19, "beta": 112.04, "gamma": 91.54}, "sites": [["C", "2i", 0.1103, 0.2162, 0.4535], ["C", "2i", 0.1718, 0.3552, 0.8431], ["C", "2i", 0.2213, 1.0023, 0.9844], ["C", "2i", 0.2402, 0.4752, 0.3476], ["C", "2i", 0.2743, 0.5329, 0.0785], ["C", "2i", 0.2816, 0.5753, 0.2429], ["C", "2i", 0.3401, 0.6694, 0.5634], ["C", "2i", 0.3448, 0.7331, 0.3085], ["C", "2i", 0.3704, 0.858, 0.2068], ["C", "2i", 0.3737, 0.7821, 0.4663], ["H", "2i", 0.028, 0.2983, 0.4946], ["H", "2i", 0.0341, 0.1003, 0.4125], ["H", "2i", 0.0732, 0.2526, 0.796], ["H", "2i", 0.08, 0.0071, 0.8968], ["H", "2i", 0.1231, 0.4528, 0.7671], ["H", "2i", 0.244, 0.2035, 0.5511], ["H", "2i", 0.2706, 0.1187, 0.0505], ["H", "2i", 0.3103, 0.3261, 0.8496], ["H", "2i", 0.3143, 0.9621, 0.9256], ["H", "2i", 0.3485, 0.6379, 0.7949], ["H", "2i", 0.4173, 0.9038, 0.5167], ["H", "2i", 0.4243, 0.8246, 0.7648], ["O", "2i", 0.1756, 0.398, 0.0042], ["O", "2i", 0.209, 0.8892, 0.094], ["O", "2i", 0.3534, 0.6153, 0.0133], ["O", "2i", 0.4825, 0.0682, 0.766], ["N", "2i", 0.2704, 0.5208, 0.502], ["N", "2i", 0.3753, 0.7117, 0.7205], ["S", "2i", 0.1385, 0.2816, 0.276]], "relaxed_in": "r²SCAN+rVV10", "starting_structure": "a measured one from the Crystallography Open Database"}, "ground_state": {"method": "r²SCAN+rVV10", "program": "dft", "energy_above_hull_meV_per_atom": 210, "band_gap_eV": 2.83, "magnetic_order": "none"}, "notes_on_the_results": {"notes": ["With 2% less and more volume (steps of 0.02 in ln V), and the shape and atoms relaxed, the pressure changes by +0.28 and −0.23 GPa, which is a bulk modulus of 12.7 GPa. Each 1% of volume changes a by 0.49%, b by 0.39% and c by 0.09%, and the angles too.", "The r²SCAN+rVV10 gap changes by −32 meV when squeezed and by +31 meV when stretched, so dE/d ln V is 1.59 eV and dE/dP is −124.8 meV per GPa.", "The least direct gap changes by −24 meV when squeezed and by +23 meV when stretched, so its dE/d ln V is 1.18 eV and its dE/dP is −93.0 meV per GPa.", "The remaining notes are on the crystal's structure and ground state.", "Its volume ends 8% smaller than in the measured structure from which it began. The calculation leaves out thermal and zero-point expansion."]}, "run_times": {"this_property": ["r²SCAN+rVV10 relaxation in a fixed cell, 11 runs (58 atoms, 80 k-points): from 30 s (1 step) to 3.4 min (10 steps) on 16 vCPUs (Intel Xeon), summing to 20 min.", "r²SCAN+rVV10 single point with band energies, 3 runs (58 atoms, 3×3×3 k-mesh): from 17 s (bands at 63 k-points) to 21 s (bands at 57 k-points) on 16 vCPUs (Intel Xeon), summing to 57 s.", "Together these used 5.5 vCPU-hours."]}}